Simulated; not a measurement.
{"formula": "InNbF6", "space_group": "R-3", "property": "electric field gradients and quadrupole couplings", "method": {"name": "r²SCAN", "program": "dft", "known_error": "In our tests on 74 crystals, 83 quadrupole couplings of various elements lay typically 10% from the measured ones, and within 25% four times in five, though small ones can be far off."}, "notes": ["The gradients are for atoms at rest. Vzz is the tensor's principal value of largest size. A coupling is the size of eQVzz/h, for the isotope's tabulated quadrupole moment Q (Stone, IAEA, INDC(NDS)-0833, 2021).", "Spin–orbit coupling is left out, which can move the gradients at and beside In. In our tests it moved some heavy elements' by next to nothing, and Bi's in Bi₂Se₃ by over half.", "The remaining notes are on the crystal's structure and ground state.", "The gap of a halide in r²SCAN is typically 25 to 35% too narrow, by our tests."], "caution": "The crystal's structure or ground state is in some doubt; see the notes after the results.", "structure": {"cell": {"a": 5.365, "c": 18.197}, "sites": [["In", "3a", 0, 0, 0], ["Nb", "3b", 0, 0, 0.5], ["F", "18f", -0.0133, 0.2814, 0.5614]], "relaxed_in": "r²SCAN", "starting_structure": "a calculated one, made by putting other elements into a structure from the Materials Project or the Crystallography Open Database and relaxing it with the learned potential PET-OMat"}, "values": {"sites": {"In": {"Vzz_1e21_V_per_m2": -2.57, "asymmetry": 0.0, "Vzz_axis": "along c", "isotope": "115In", "quadrupole_coupling_size_MHz": 48.0, "highest_NQR_line_MHz": 8.0}, "Nb": {"Vzz_1e21_V_per_m2": -1.57, "asymmetry": 0.0, "isotope": "93Nb", "quadrupole_coupling_size_MHz": 12.1, "highest_NQR_line_MHz": 2.02}, "F": {"Vzz_1e21_V_per_m2": 3.84, "asymmetry": 0.12}}}, "ground_state": {"method": "r²SCAN", "program": "dft", "energy_above_hull_meV_per_atom": 24, "magnetic_order": "none"}, "notes_on_the_results": {"notes": ["By Löwdin's projections, In's p orbital along the axis of Vzz holds 0.17 electrons, and the two across it 0.12 each on average. These counts move charge from anions to cations, so they compare only between sites with like neighbours, and to about 0.03 electron. In our tests an imbalance of under 0.2 electron followed the gradient poorly.", "The remaining notes are on the crystal's structure and ground state.", "The crystal's relaxation moved far from the starting structure.", "The crystal lies 24 meV per atom above another structure of this formula, one from our own calculations in space group P2/c."]}, "run_times": {"this_property": ["r²SCAN single point with electric field gradients (8 atoms, 245 k-points): 6 s on 4 vCPUs (AMD EPYC).", "r²SCAN single point (8 atoms, 245 k-points): 7 s on 4 vCPUs (AMD EPYC).", "Together these used 52 vCPU-seconds."]}}